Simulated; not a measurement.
{"formula": "CaAgCuF6", "space_group": "P-31c", "property": "band gap and magnetic moments under pressure", "method": {"name": "r²SCAN, from cells of slightly less and more volume with the shape and atoms relaxed, at 0 K", "program": "dft", "known_error": "In our tests of r²SCAN on nine mostly stiff crystals without moments, the gap's dE/d ln V was on average 1.0 eV from the measured one and its dE/dP 7 meV per GPa, though a soft crystal's error per GPa can be many times that, and those tests say nothing of a magnet's slopes."}, "notes": ["The remaining notes are on the crystal's structure and ground state.", "r²SCAN can choose the wrong magnetic order, or give one to a crystal that really has none."], "caution": "The crystal's structure or ground state is in some doubt; see the notes after the results.", "structure": {"cell": {"a": 5.592, "c": 9.194}, "sites": [["Ag", "2b", 0, 0, 0], ["Ca", "2c", "1/3", "2/3", 0.25], ["Cu", "2d", "2/3", "1/3", 0.25], ["F", "12i", 0.0461, 0.3797, 0.6349]], "relaxed_in": "r²SCAN", "starting_structure": "a calculated one from the Alexandria database"}, "values": {"gap_slope_with_pressure_meV_per_GPa": -28.4, "gap_slope_with_log_volume_eV": 1.37, "least_direct_gap_slope_with_log_volume_eV": 1.37, "log_moment_slope_with_log_volume": 0.55, "hydrostatic_bulk_modulus_GPa": 48.1}, "ground_state": {"method": "r²SCAN", "program": "dft", "energy_above_hull_meV_per_atom": 65, "band_gap_eV": 0.49, "magnetic_order": "antiferromagnetic"}, "notes_on_the_results": {"notes": ["With 2% less and more volume (steps of 0.02 in ln V), and the shape and atoms relaxed, in the same magnetic order, the pressure changes by +1.01 and −0.91 GPa, which is a bulk modulus of 48.1 GPa. Each 1% of volume changes a by 0.03% and c by 0.95%.", "The r²SCAN gap changes by −25 meV when squeezed and by +30 meV when stretched, so dE/d ln V is 1.37 eV and dE/dP is −28.4 meV per GPa.", "The gap stays direct, so the least direct gap has nearly the same slope.", "The integral of the spin density's size, which is 0.21 μB per atom, changes by −1.06% when squeezed and by +1.16% when stretched, so d ln m/d ln V is 0.55.", "The remaining notes are on the crystal's structure and ground state.", "Without a U, the gap in r²SCAN of a compound with moments on an open d shell can be several times too narrow."]}, "run_times": {"this_property": ["r²SCAN relaxation in a fixed cell, 5 runs (18 atoms, 196 k-points, spin-polarised): from 18 s (3 steps) to 60 s (4 steps) on 16 vCPUs, summing to 3.2 min.", "r²SCAN single point with band energies, 3 runs (18 atoms, 196 k-points, spin-polarised): from 22 s to 50 s (both of those: bands at 37 k-points) on 16 vCPUs, summing to 1.9 min.", "Together these used 82 vCPU-minutes."]}}